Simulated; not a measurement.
{"material": "amorphous Si₉₅Zr₅ oxynitride with 95% N", "nominal_atomic_percent": {"N": 54.68, "O": 2.88, "Si": 40.32, "Zr": 2.12}, "how_its_cells_were_made": "The learned potential PET-MAD-S 1.6 cooled 6 melts of about 99 atoms (starting temperature 3600 to 4300 K) at 80 to 94 K/ps, with its pressure corrected to DFT's, to 45% of their starting temperature, and then to 300 K in a few ps. VASP, in r²SCAN+rVV10 without spin, then relaxed each glass's atoms and volume at 0 K. Springs kept the hot anions from pairing. So fast a quench leaves more disorder than a real glass has, and the composition may really crystallise or unmix.", "cell": "Number 5 of 6. One cell's values scatter about the glass's.", "atoms_in_the_cell": {"N": 54, "O": 3, "Si": 40, "Zr": 2}, "structure": {"method": "A learned potential's quench, last relaxed in r²SCAN+rVV10 by our DFT code.", "cubic_cell_side_angstrom": 10.346, "positions_angstrom": {"N": [[9.57, 9.58, 9.56], [9.09, 0.89, 7.52], [7.69, 3.16, 3.03], [0.92, 2.12, 0.51], [6.25, 5.27, 3.57], [7.32, 8.46, 8.06], [7.74, 0.38, 3.21], [1.1, 6.44, 8.84], [8.74, 6.65, 9.37], [5.28, 7.48, 6.76], [8.59, 1.7, 0.86], [0.73, 3.49, 7.06], [4.44, 6.61, 2.1], [4.17, 6.03, 4.68], [6.24, 7.67, 0.1], [6.75, 0.13, 9.62], [3.99, 10.1, 6.5], [5.99, 4.58, 6.27], [6.18, 2.85, 9.02], [10.25, 3.31, 2.77], [7.83, 6.83, 5.72], [1.21, 0.78, 7.41], [0.74, 6.22, 6.04], [9.33, 8.28, 3.51], [1.82, 9.79, 10.25], [7.16, 9.73, 5.64], [3.48, 6.44, 10.3], [6.44, 8.03, 3.7], [5.94, 1.73, 1.3], [3.02, 8.83, 3.89], [4.32, 3.2, 4.11], [1.7, 3.97, 4.66], [8.54, 6.08, 2.79], [4.16, 9.12, 1.09], [2.48, 7.93, 6.83], [4.0, 1.17, 9.77], [9.31, 1.78, 5.25], [10.3, 4.44, 0.29], [4.41, 8.9, 8.89], [2.52, 1.13, 5.0], [4.68, 4.02, 0.78], [2.39, 4.21, 1.76], [0.19, 10.05, 1.83], [7.19, 4.94, 0.68], [10.13, 8.47, 7.45], [5.99, 5.52, 8.84], [4.94, 0.11, 3.7], [3.45, 5.32, 7.51], [9.16, 4.46, 5.1], [0.15, 7.34, 0.92], [2.42, 4.07, 9.3], [2.83, 0.84, 2.17], [3.34, 2.64, 6.78], [1.02, 6.12, 3.23]], "O": [[6.83, 1.98, 6.47], [8.17, 9.33, 1.2], [8.07, 4.23, 7.45]], "Si": [[1.23, 4.44, 3.06], [5.12, 4.58, 4.66], [1.55, 3.67, 0.28], [9.1, 3.07, 4.07], [7.38, 1.73, 2.15], [8.27, 0.16, 0.06], [2.79, 0.99, 6.75], [6.87, 8.15, 6.45], [5.11, 5.8, 7.35], [2.68, 5.78, 9.0], [5.93, 4.21, 10.03], [4.61, 7.54, 0.68], [3.7, 5.3, 1.25], [6.14, 8.92, 9.24], [0.44, 4.62, 5.76], [1.02, 7.27, 7.31], [10.24, 6.08, 10.05], [1.48, 0.68, 1.2], [3.61, 10.17, 4.83], [8.0, 7.24, 3.98], [10.04, 6.93, 2.56], [3.54, 9.94, 10.02], [8.88, 8.15, 8.58], [8.03, 0.88, 6.16], [3.71, 9.75, 2.57], [5.28, 6.72, 3.54], [2.47, 3.77, 7.64], [7.14, 6.31, 9.93], [3.97, 8.56, 7.26], [7.89, 5.13, 6.06], [5.64, 1.44, 9.93], [9.82, 2.89, 1.11], [7.43, 4.82, 2.41], [10.31, 10.11, 7.98], [10.33, 1.93, 6.74], [2.94, 2.78, 5.03], [0.42, 8.97, 0.48], [6.7, 3.28, 7.44], [6.5, 9.78, 4.01], [9.02, 9.68, 2.58]], "Zr": [[2.34, 6.98, 4.76], [4.2, 2.43, 2.1]]}}, "density": {"method": "The volume that VASP's r²SCAN+rVV10 gave after the learned potential's quench.", "known_error": "It was 4% from the measured density (root mean square) in 45 oxide glasses and dense films.", "g_per_cm3": 3.16}, "thermal_conductivity": {"method": "Calculated by the harmonic theory of Allen and Feldman, in r²SCAN+rVV10 without spin, by our plane-wave PAW DFT code. That relaxed the cell's atoms again at its volume, to 0.003 eV/Å, and found its force constants by perturbation theory, at 500 eV and Γ. They were interpolated to 4×4×4 wavevectors, with the long-ranged forces of the Born charges. A mode's diffusivity sums its couplings to the others by the heat flux, and we gave that sum's delta function a Gaussian's standard deviation of 1.9 meV, which is four spacings of the lower half of the modes. The modes have Bose–Einstein statistics, and the structure is frozen at every temperature. Anharmonicity, the long free paths of sound waves, any electrons' heat and a film's interfaces are left out.", "known_error": "It usually reads low, and it failed its check on films. For about 55 bulk oxide glasses at room temperature, it gave a median 0.8 of the measured value, and 0.65 to 1.1 for eight in ten. About a quarter of those were measured as diffusivities, which we multiplied by our own heat capacities. For 19 oxide and nitride films the median was 0.8 too, but that range was 0.5 to 1.6, and it predicted the changes between one laboratory's films no better than assuming none. In–Zn and In–Ga–Zn oxides read 0.45 to 0.75, and no oxide of Hf or Zr could be checked. Other temperatures are nearly unchecked, and the cold values can be much lower still, as Si₃N₄'s was at 100 K.", "cautions": ["Some of these results are doubtful; see the notes after them."], "at_300_k_w_per_m_k": 1.33, "along_x_y_and_z_at_300_k_w_per_m_k": [1.31, 1.44, 1.26], "by_temperature_w_per_m_k": {"100 K": 0.471, "150 K": 0.772, "200 K": 1.01, "250 K": 1.19, "300 K": 1.33, "400 K": 1.52, "500 K": 1.64, "600 K": 1.71}, "notes_on_the_results": {"cautions": ["In this cell, halving or doubling the Gaussian changes the value at 100 K by 16%."]}}, "dielectric_response": {"method": "Perturbation theory in r²SCAN+rVV10 by our DFT code, on a shifted 2×2×2 mesh, with the ions' part from the harmonic modes at Γ. One soft mode can dominate that part in a cell.", "known_error": "These weren't themselves checked against measurements. In 356 oxide cells both constants were a median 2% above those of a method in VASP, whose static constant erred by about 25% against measured oxides. That one was 1.6 to 1.8 times too high for five of nine films with much La or Zr, and only 0.4 to 0.6 of the four highest measured constants, those of Nb₂O₅, SrTa₂O₆, LaLuO₃ and a bismuth borate.", "electronic_dielectric_constant": 4.2, "static_dielectric_constant": 8.71, "mean_born_charges_e": {"N": -2.49, "O": -1.93, "Si": 3.28, "Zr": 4.62}}, "run_times": ["r²SCAN+rVV10 relaxation, perturbation theory with a field and Allen–Feldman sums in our DFT code (99 atoms): 336 s on 16 vCPUs (AMD EPYC)."]}